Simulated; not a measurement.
{"formula": "ZnCr2O7", "space_group": "P2_1", "property": "elastic stiffness", "method": {"name": "r²SCAN, from the stresses under strains of about 1% with the atoms relaxed, at 0 K", "program": "dft", "known_error": "In our tests of r²SCAN on semiconductors and insulators without moments, the bulk modulus was typically 6% from the measured one (167 crystals), and the shear modulus 4%, mostly too high (57)."}, "notes": ["The constants are the independent ones, in Voigt's notation, with x along a and y in the plane of a and b.", "The first three moduli are a polycrystal's, as Hill's means of Reuss's and Voigt's bounds, and they give the sound speeds and the Debye temperature. The hydrostatic bulk modulus is a single crystal's, in the limit of zero pressure. The minimum conductivity is Cahill's estimate of what vibrations alone would carry in the same solid fully disordered, at high temperature, and isn't the crystal's.", "An elastically stable crystal can still have unstable vibrations.", "The remaining notes are on the crystal's structure and ground state.", "In a chromate or an alkali metal's vanadate, the gap in r²SCAN can be too wide, as four were by 15 to 23% in our tests."], "caution": "Some of these results are doubtful; see the notes after them.", "structure": {"cell": {"a": 6.344, "b": 8.039, "c": 6.43, "beta": 102.32}, "sites": [["Zn", "2a", -0.0373, 0, 0.3505], ["Cr", "2a", 0.0721, 0.9154, 0.8497], ["Cr", "2a", 0.4414, 0.9986, 0.2565], ["O", "2a", 0.0547, 0.7337, 0.7392], ["O", "2a", 0.0014, 0.0565, 0.668], ["O", "2a", 0.0742, 0.4267, -0.0243], ["O", "2a", 0.2636, 0.9302, 0.3863], ["O", "2a", 0.3234, 0.4094, 0.6625], ["O", "2a", 0.3353, 0.9484, 0.9877], ["O", "2a", 0.4612, 0.1923, 0.2747]], "relaxed_in": "r²SCAN", "starting_structure": "a calculated one from the Alexandria database"}, "values": {"bulk_modulus_GPa": 14.9, "shear_modulus_GPa": 10.3, "young_modulus_GPa": 25.1, "poisson_ratio": 0.22, "elastically_stable": true, "elastic_constants_GPa": {"C11": 65.9, "C12": 1.1, "C13": 20.0, "C22": 13.5, "C23": 5.9, "C33": 35.2, "C44": 11.7, "C55": 13.4, "C66": 5.3, "C15": -7.3, "C25": -0.1, "C35": 0.0, "C46": -1.3}, "density_g_per_cm3": 2.92, "hydrostatic_bulk_modulus_GPa": 11.0, "bulk_modulus_bounds_GPa": [11.0, 18.7], "shear_modulus_bounds_GPa": [8.7, 11.9], "universal_anisotropy_index": 2.6, "bulk_over_shear_modulus": 1.45, "young_moduli_along_x_y_z_GPa": [50.1, 12.4, 26.4], "linear_compressibilities_along_x_y_z_per_TPa": [11.7, 68.7, 10.3], "longitudinal_sound_speed_km_per_s": 3.13, "transverse_sound_speed_km_per_s": 1.88, "mean_sound_speed_km_per_s": 2.08, "debye_temperature_K": 245, "minimum_lattice_thermal_conductivity_W_per_m_K": 0.6}, "ground_state": {"method": "r²SCAN", "program": "dft", "energy_above_hull_meV_per_atom": 49, "magnetic_order": "none"}, "notes_on_the_results": {"notes": ["The crystal is so anisotropic that its polycrystal's moduli are only a rough guide.", "The remaining notes are on the crystal's structure and ground state.", "The crystal's relaxation moved far from the starting structure."]}, "run_times": {"this_property": ["r²SCAN relaxation in a fixed cell for the elastic constants, 9 runs (20 atoms, 60 k-points): from 17 s (5 steps) to 49 s (8 steps) on 16 vCPUs (AMD EPYC), summing to 5.6 min."]}}